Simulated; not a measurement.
{"series": "Binding of Cl⁻, to give Y(III) with n × chloride, at a net charge of +3 − n", "what_changes": "the number of ligands, n", "about": "These values are gathered from the members' own records, and the series may have further members that aren't given here. A pair of members is compared in the methods that have both. The methods disagree on it if two put it in opposite orders, each by more than any stated margin, and it's otherwise too close to tell if one is within that margin. Signs are counted likewise. A percentage is null where the mean size is within the margin. Agreement between methods doesn't show that they're right.", "quantities": [{"quantity": "log₁₀ K of binding, with 12 outer waters", "methods_and_checks": ["Single points in def2-TZVPD and SMD water, with any CCSD(T) in a local approximation (DLPNO) and near its basis limit, on B3LYP-D4's structures and vibrations of the lowest forms that a learned potential proposed, at 25 °C. Any CCSD(T) has ωB97M-V's outer waters. All methods share their arrangements, which scatter by about 6 kJ/mol a solute, so small differences between members may be chance. Against 553 binding constants that were measured, or follow from measured constants, ωB97M-V's values with 12 outer waters were 2.5 powers of ten off on average (50% of their mean size), with a mean error of +1.8. The other methods' average misses were: PBE0-D3(BJ) 3.3, r²SCAN-D4 2.9, CCSD(T) 2.5 (on 131). Between like-charged cases that differ only in the ion or the ligand, the 2741 changes were off by 67% of their measured mean size, and 92% of the 1754 of a power of ten or more had the right sign. Within one oxidation state, the 2708 changes were off by 67% of their measured mean size, and 92% of the 1736 of a power of ten or more had the right sign. The check of ωB97M-V, whose marks were 2 powers of ten, 50% and 85%, was missed."], "members": [{"member": "n = 1", "note": "[Y(H₂O)₈]³⁺ + Cl⁻ ⇌ [YCl(H₂O)₇]²⁺ + H₂O. Its record lists a doubt.", "ωB97M-V": -1.0, "PBE0-D3(BJ)": -1.0, "r²SCAN-D4": -1.2, "CCSD(T)": 0.5}, {"member": "n = 2", "note": "[YCl(H₂O)₇]²⁺ + Cl⁻ ⇌ [YCl₂(H₂O)₆]⁺ + H₂O. Its record lists a doubt.", "ωB97M-V": -3.7, "PBE0-D3(BJ)": -3.7, "r²SCAN-D4": -4.1, "CCSD(T)": -2.5}], "agreement": {"margin": 0.5, "all methods": {"on_each_member's_sign": {"agree": 1, "disagree": 0, "too_close_to_tell": 1}, "on_each_pair's_order": {"agree": 1, "disagree": 0}}, "PBE0-D3(BJ) against ωB97M-V": {"on_each_member's_sign": {"agree": 2, "disagree": 0}, "on_each_pair's_order": {"agree": 1, "disagree": 0}, "mean_difference": 0.0, "mean_absolute_difference_as_percent_of_the_mean_size": 0.0, "mean_absolute_difference_in_changes_between_members_as_percent_of_their_mean_size": 0.0}, "r²SCAN-D4 against ωB97M-V": {"on_each_member's_sign": {"agree": 2, "disagree": 0}, "on_each_pair's_order": {"agree": 1, "disagree": 0}, "mean_difference": -0.3, "mean_absolute_difference_as_percent_of_the_mean_size": 12.8, "mean_absolute_difference_in_changes_between_members_as_percent_of_their_mean_size": 7.4}, "CCSD(T) against ωB97M-V": {"on_each_member's_sign": {"agree": 1, "disagree": 0, "too_close_to_tell": 1}, "on_each_pair's_order": {"agree": 1, "disagree": 0}, "mean_difference": 1.35, "mean_absolute_difference_as_percent_of_the_mean_size": 57.4, "mean_absolute_difference_in_changes_between_members_as_percent_of_their_mean_size": 11.1}}}, {"quantity": "log₁₀ K of binding, with no outer waters", "methods_and_checks": ["Single points in def2-TZVPD and SMD water, with any CCSD(T) in a local approximation (DLPNO) and near its basis limit, on B3LYP-D4's structures and vibrations of the lowest forms that a learned potential proposed, at 25 °C. Each species' form was chosen by ωB97M-V, allowing for outer waters, and so needn't be its lowest without them, or in another method. Against 553 binding constants that were measured, or follow from measured constants, ωB97M-V's values with no outer waters were 9.3 powers of ten off on average (185% of their mean size), with a mean error of +9.3. The other methods' average misses were: PBE0-D3(BJ) 10.0, r²SCAN-D4 10.1, LC-ωPBE-D3(BJ) 10.4, CCSD(T) 9.1 (on 188). Between like-charged cases that differ only in the ion or the ligand, the 2741 changes were off by 121% of their measured mean size, and 93% of the 1754 of a power of ten or more had the right sign. Within one oxidation state, the 2708 changes were off by 120% of their measured mean size, and 93% of the 1736 of a power of ten or more had the right sign. The check of ωB97M-V, whose marks were 2 powers of ten, 50% and 85%, was missed."], "members": [{"member": "n = 1", "note": "[Y(H₂O)₈]³⁺ + Cl⁻ ⇌ [YCl(H₂O)₇]²⁺ + H₂O. Its record lists a doubt.", "ωB97M-V": 5.7, "PBE0-D3(BJ)": 6.2, "r²SCAN-D4": 6.1, "LC-ωPBE-D3(BJ)": 6.1, "CCSD(T)": 7.2}, {"member": "n = 2", "note": "[YCl(H₂O)₇]²⁺ + Cl⁻ ⇌ [YCl₂(H₂O)₆]⁺ + H₂O. Its record lists a doubt.", "ωB97M-V": 5.1, "PBE0-D3(BJ)": 5.6, "r²SCAN-D4": 5.6, "LC-ωPBE-D3(BJ)": 5.5, "CCSD(T)": 6.2}], "agreement": {"margin": 0.5, "all methods": {"on_each_member's_sign": {"agree": 2, "disagree": 0}, "on_each_pair's_order": {"agree": 0, "disagree": 0, "too_close_to_tell": 1}}, "PBE0-D3(BJ) against ωB97M-V": {"on_each_member's_sign": {"agree": 2, "disagree": 0}, "on_each_pair's_order": {"agree": 1, "disagree": 0}, "mean_difference": 0.5, "mean_absolute_difference_as_percent_of_the_mean_size": 9.3, "mean_absolute_difference_in_changes_between_members_as_percent_of_their_mean_size": 0.0}, "r²SCAN-D4 against ωB97M-V": {"on_each_member's_sign": {"agree": 2, "disagree": 0}, "on_each_pair's_order": {"agree": 0, "disagree": 0, "too_close_to_tell": 1}, "mean_difference": 0.45, "mean_absolute_difference_as_percent_of_the_mean_size": 8.3, "mean_absolute_difference_in_changes_between_members_as_percent_of_their_mean_size": 16.7}, "LC-ωPBE-D3(BJ) against ωB97M-V": {"on_each_member's_sign": {"agree": 2, "disagree": 0}, "on_each_pair's_order": {"agree": 1, "disagree": 0}, "mean_difference": 0.4, "mean_absolute_difference_as_percent_of_the_mean_size": 7.4, "mean_absolute_difference_in_changes_between_members_as_percent_of_their_mean_size": 0.0}, "CCSD(T) against ωB97M-V": {"on_each_member's_sign": {"agree": 2, "disagree": 0}, "on_each_pair's_order": {"agree": 1, "disagree": 0}, "mean_difference": 1.3, "mean_absolute_difference_as_percent_of_the_mean_size": 24.1, "mean_absolute_difference_in_changes_between_members_as_percent_of_their_mean_size": 66.7}}}, {"quantity": "the product's shortest bond from the centre to that ligand, in Å", "methods_and_checks": ["B3LYP-D4 in C-PCM water, with no outer waters. Each species' form was chosen by ωB97M-V, allowing for outer waters, and so needn't be its lowest without them, or in another method."], "members": [{"member": "n = 1", "note": "In [YCl(H₂O)₇]²⁺.", "B3LYP-D4": 2.683}, {"member": "n = 2", "note": "In [YCl₂(H₂O)₆]⁺.", "B3LYP-D4": 2.702}]}]}